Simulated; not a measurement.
{"material": "amorphous Ta₀.₉Sc₀.₁O₂.₀₆N₀.₂₃ on GaN", "family": "amorphous insulators on GaN and silicon carbide", "design": {"channel": "GaN", "host": "Ta", "guest": "Sc", "share": 0.1, "nitrogen": 0.1}, "what": "one periodic stack of amorphous Ta₀.₉Sc₀.₁O₂.₀₆N₀.₂₃ and GaN(0001), with two interfaces", "formula": "Ga120Sc3Ta29H18N128O74", "method": "Quenched from the melt with the learned potential PET-MAD, and partly relaxed in r²SCAN with the channel's inner planes held. The barriers use this stack's line-up, HSE06 edges for the channel, and dielectric-dependent PBE0 edges for the vibrating glass. The channel is two mirrored halves, whose backs are capped with hydrogen and face each other across a gap.", "check_against_measurements": {"summary": "Barriers for holes were compared with 18 photoemission values from three groups, mostly of simple oxides on GaN. A change of insulator within one group's values was 0.63 eV off, against 1.03 eV for predicting no change, but among the metal oxides alone it was hardly better than predicting no change. Barriers for electrons failed the same check (1.6 eV off, no better than no change), and oxynitrides, the interface's own dipole and the other properties are unchecked.", "properties": {"barrier for holes": {"bar": "missed, with an error in a change of 0.63 eV, where 0.5 was allowed and predicting no change gives 1.03", "least_change_taken_as_resolved": "0.65 eV"}}, "failed": {"barrier for electrons": "an error in a change of 1.63 eV, against a bar of 0.50 and 1.60 for predicting no change"}}, "known_limit": "Against 12 measured cases on GaN and SiC, ten of this method's conduction edges were within about 0.8 eV, as often high as low. MgO's was about 3 eV too low, and that of an oxide of Al and Ti 1.5 eV too high. So a change in the barrier for electrons between insulators was no better than predicting none.", "caveats": ["By our own rule, a cell is partly crystallised if its cations' strongest Bragg peak is over half a perfect crystal's. Glassy ones have 0.15 to 0.4 of it, and some lie between.", "The hybrid's gaps of these glasses can miss those of real films by about 2 eV either way. Silica's is 9.9 eV against a measured 8.9 (Afanas'ev and Stesmans, 2000), and MgO's barriers on GaN are 2.3 eV for holes and 0.1 for electrons, against a measured 1.2 and 2.8 (Supardan and colleagues, 2019)."], "against_photoemission": "This very pair wasn't compared. In the check's Ta₂O₅ on GaN, the insulator's conduction edge over the channel's valence edge is 0.78 eV above one group's measured value, and the barrier for holes is 0.44 eV above one group's measured value. Nitrogen moves the valence edge, and this design may miss by another amount.", "quench_ps": 13.8, "partly_crystallised": false, "strongest_bragg_peak_of_the_cations": 0.372, "barriers_ev": {"electrons": 1.238, "holes": 0.561}, "r2scan_gap_at_one_k_point_ev": 1.71, "largest_force_left_ev_angstrom": 0.084, "structure_from_learned_potential": {"lattice_angstrom": [[9.567, 5.524, 0.0], [-9.567, 5.524, 0.0], [0.0, 0.0, 46.938]], "sites_fractional": [["Ga", 0.0022, 0.5008, 0.5946], ["Ga", 0.1676, 0.8331, 0.5974], ["Ga", 0.001, 0.0003, 0.5953], ["Ga", 0.1655, 0.3343, 0.5968], ["Ga", 0.3313, 0.6651, 0.5965], ["Ga", 0.3346, 0.1621, 0.599], ["Ga", 0.4963, 0.4967, 0.5971], ["Ga", 0.6633, 0.8312, 0.5964], ["Ga", 0.4949, 0.994, 0.5995], ["Ga", 0.6683, 0.3345, 0.5987], ["Ga", 0.8352, 0.6702, 0.5992], ["Ga", 0.8356, 0.1696, 0.5962], ["N", 0.1673, 0.6687, 0.5829], ["N", 0.3333, 0.9971, 0.5837], ["N", 0.1706, 0.169, 0.5846], ["N", 0.3316, 0.4992, 0.5831], ["N", 0.4977, 0.8327, 0.5832], ["N", 0.5005, 0.3305, 0.5849], ["N", 0.666, 0.664, 0.5847], ["N", 0.8317, 0.9999, 0.584], ["N", 0.6631, 0.1638, 0.5857], ["N", 0.8331, 0.502, 0.5847], ["N", 0.0012, 0.8323, 0.5835], ["N", 0.0009, 0.3336, 0.5821], ["Ga", 0.1675, 0.6678, 0.5418], ["Ga", 0.3336, 0.9994, 0.5426], ["Ga", 0.1683, 0.1675, 0.5426], ["Ga", 0.3331, 0.5002, 0.5421], ["Ga", 0.4993, 0.8337, 0.5423], ["Ga", 0.4999, 0.3324, 0.543], ["Ga", 0.6668, 0.666, 0.5427], ["Ga", 0.8328, 0.9999, 0.5422], ["Ga", 0.6652, 0.1658, 0.5432], ["Ga", 0.8327, 0.5005, 0.5427], ["Ga", 0.0003, 0.8324, 0.5423], ["Ga", 0.0006, 0.3334, 0.5414], ["N", 0.0, 0.5, 0.5288], ["N", 0.1667, 0.8333, 0.5288], ["N", 0.0, 0.0, 0.5288], ["N", 0.1667, 0.3333, 0.5288], ["N", 0.3333, 0.6667, 0.5288], ["N", 0.3333, 0.1667, 0.5288], ["N", 0.5, 0.5, 0.5288], ["N", 0.6667, 0.8333, 0.5288], ["N", 0.5, 0.0, 0.5288], ["N", 0.6667, 0.3333, 0.5288], ["N", 0.8333, 0.6667, 0.5288], ["N", 0.8333, 0.1667, 0.5288], ["Ga", 0.0, 0.5, 0.4871], ["Ga", 0.1667, 0.8333, 0.4871], ["Ga", 0.0, 0.0, 0.4871], ["Ga", 0.1667, 0.3333, 0.4871], ["Ga", 0.3333, 0.6667, 0.4871], ["Ga", 0.3333, 0.1667, 0.4871], ["Ga", 0.5, 0.5, 0.4871], ["Ga", 0.6667, 0.8333, 0.4871], ["Ga", 0.5, 0.0, 0.4871], ["Ga", 0.6667, 0.3333, 0.4871], ["Ga", 0.8333, 0.6667, 0.4871], ["Ga", 0.8333, 0.1667, 0.4871], ["N", 0.1667, 0.6667, 0.4735], ["N", 0.3333, 1.0, 0.4735], ["N", 0.1667, 0.1667, 0.4735], ["N", 0.3333, 0.5, 0.4735], ["N", 0.5, 0.8333, 0.4735], ["N", 0.5, 0.3333, 0.4735], ["N", 0.6667, 0.6667, 0.4735], ["N", 0.8333, 1.0, 0.4735], ["N", 0.6667, 0.1667, 0.4735], ["N", 0.8333, 0.5, 0.4735], ["N", 0.0, 0.8333, 0.4735], ["N", 1.0, 0.3333, 0.4735], ["Ga", 0.1667, 0.6667, 0.4318], ["Ga", 0.3333, 1.0, 0.4318], ["Ga", 0.1667, 0.1667, 0.4318], ["Ga", 0.3333, 0.5, 0.4318], ["Ga", 0.5, 0.8333, 0.4318], ["Ga", 0.5, 0.3333, 0.4318], ["Ga", 0.6667, 0.6667, 0.4318], ["Ga", 0.8333, 1.0, 0.4318], ["Ga", 0.6667, 0.1667, 0.4318], ["Ga", 0.8333, 0.5, 0.4318], ["Ga", 0.0, 0.8333, 0.4318], ["Ga", 1.0, 0.3333, 0.4318], ["N", 0.0, 0.5, 0.4181], ["N", 0.1667, 0.8333, 0.4181], ["N", 0.0, 0.0, 0.4181], ["N", 0.1667, 0.3333, 0.4181], ["N", 0.3333, 0.6667, 0.4181], ["N", 0.3333, 0.1667, 0.4181], ["N", 0.5, 0.5, 0.4181], ["N", 0.6667, 0.8333, 0.4181], ["N", 0.5, 0.0, 0.4181], ["N", 0.6667, 0.3333, 0.4181], ["N", 0.8333, 0.6667, 0.4181], ["N", 0.8333, 0.1667, 0.4181], ["Ga", 0.0, 0.5, 0.3764], ["Ga", 0.1667, 0.8333, 0.3764], ["Ga", 0.0, 0.0, 0.3764], ["Ga", 0.1667, 0.3333, 0.3764], ["Ga", 0.3333, 0.6667, 0.3764], ["Ga", 0.3333, 0.1667, 0.3764], ["Ga", 0.5, 0.5, 0.3764], ["Ga", 0.6667, 0.8333, 0.3764], ["Ga", 0.5, 0.0, 0.3764], ["Ga", 0.6667, 0.3333, 0.3764], ["Ga", 0.8333, 0.6667, 0.3764], ["Ga", 0.8333, 0.1667, 0.3764], ["N", 0.1667, 0.6667, 0.3628], ["N", 0.3333, 1.0, 0.3628], ["N", 0.1667, 0.1667, 0.3628], ["N", 0.3333, 0.5, 0.3628], ["N", 0.5, 0.8333, 0.3628], ["N", 0.5, 0.3333, 0.3628], ["N", 0.6667, 0.6667, 0.3628], ["N", 0.8333, 1.0, 0.3628], ["N", 0.6667, 0.1667, 0.3628], ["N", 0.8333, 0.5, 0.3628], ["N", 0.0, 0.8333, 0.3628], ["N", 1.0, 0.3333, 0.3628], ["H", 0.3333, 1.0, 0.3411], ["H", 0.1667, 0.1667, 0.3411], ["H", 0.3333, 0.5, 0.3411], ["H", 0.5, 0.8333, 0.3411], ["H", 0.6667, 0.6667, 0.3411], ["H", 0.6667, 0.1667, 0.3411], ["H", 0.8333, 0.5, 0.3411], ["H", 0.0, 0.8333, 0.3411], ["H", 1.0, 0.3333, 0.3411], ["Ga", 0.0033, 0.5019, 0.0007], ["Ga", 0.166, 0.8371, 0.9988], ["Ga", 0.9982, 0.9982, 0.9986], ["Ga", 0.1741, 0.3371, 0.0023], ["Ga", 0.3315, 0.6711, 0.9981], ["Ga", 0.3346, 0.1689, 0.9986], ["Ga", 0.5039, 0.5016, 0.9968], ["Ga", 0.6695, 0.8352, 0.0065], ["Ga", 0.4995, 0.0029, 0.9996], ["Ga", 0.6674, 0.3325, 0.9992], ["Ga", 0.8382, 0.6662, 0.0015], ["Ga", 0.8368, 0.1698, 0.0002], ["N", 0.1674, 0.6704, 0.0136], ["N", 0.3335, 0.0028, 0.0136], ["N", 0.1664, 0.1651, 0.0129], ["N", 0.3412, 0.5083, 0.0124], ["N", 0.5014, 0.8358, 0.0129], ["N", 0.5013, 0.3363, 0.0131], ["N", 0.6684, 0.6666, 0.0129], ["N", 0.8345, 0.0032, 0.0141], ["N", 0.6687, 0.1666, 0.0131], ["N", 0.8339, 0.4967, 0.0139], ["N", 0.0002, 0.8342, 0.0148], ["N", 0.0043, 0.3343, 0.0145], ["Ga", 0.1667, 0.6676, 0.055], ["Ga", 0.3326, 0.0004, 0.0549], ["Ga", 0.1669, 0.1656, 0.0549], ["Ga", 0.3355, 0.5022, 0.0547], ["Ga", 0.4984, 0.8337, 0.0556], ["Ga", 0.4999, 0.3335, 0.0546], ["Ga", 0.6665, 0.6645, 0.0557], ["Ga", 0.8356, 0.0021, 0.056], ["Ga", 0.6669, 0.1668, 0.0549], ["Ga", 0.8333, 0.4988, 0.0554], ["Ga", 0.0009, 0.8337, 0.0554], ["Ga", 0.0006, 0.3337, 0.0557], ["N", 0.0, 0.5, 0.069], ["N", 0.1667, 0.8333, 0.069], ["N", 0.0, 0.0, 0.069], ["N", 0.1667, 0.3333, 0.069], ["N", 0.3333, 0.6667, 0.069], ["N", 0.3333, 0.1667, 0.069], ["N", 0.5, 0.5, 0.069], ["N", 0.6667, 0.8333, 0.069], ["N", 0.5, 0.0, 0.069], ["N", 0.6667, 0.3333, 0.069], ["N", 0.8333, 0.6667, 0.069], ["N", 0.8333, 0.1667, 0.069], ["Ga", 0.0, 0.5, 0.1107], ["Ga", 0.1667, 0.8333, 0.1107], ["Ga", 0.0, 0.0, 0.1107], ["Ga", 0.1667, 0.3333, 0.1107], ["Ga", 0.3333, 0.6667, 0.1107], ["Ga", 0.3333, 0.1667, 0.1107], ["Ga", 0.5, 0.5, 0.1107], ["Ga", 0.6667, 0.8333, 0.1107], ["Ga", 0.5, 0.0, 0.1107], ["Ga", 0.6667, 0.3333, 0.1107], ["Ga", 0.8333, 0.6667, 0.1107], ["Ga", 0.8333, 0.1667, 0.1107], ["N", 0.1667, 0.6667, 0.1243], ["N", 0.3333, 1.0, 0.1243], ["N", 0.1667, 0.1667, 0.1243], ["N", 0.3333, 0.5, 0.1243], ["N", 0.5, 0.8333, 0.1243], ["N", 0.5, 0.3333, 0.1243], ["N", 0.6667, 0.6667, 0.1243], ["N", 0.8333, 1.0, 0.1243], ["N", 0.6667, 0.1667, 0.1243], ["N", 0.8333, 0.5, 0.1243], ["N", 0.0, 0.8333, 0.1243], ["N", 1.0, 0.3333, 0.1243], ["Ga", 0.1667, 0.6667, 0.166], ["Ga", 0.3333, 1.0, 0.166], ["Ga", 0.1667, 0.1667, 0.166], ["Ga", 0.3333, 0.5, 0.166], ["Ga", 0.5, 0.8333, 0.166], ["Ga", 0.5, 0.3333, 0.166], ["Ga", 0.6667, 0.6667, 0.166], ["Ga", 0.8333, 1.0, 0.166], ["Ga", 0.6667, 0.1667, 0.166], ["Ga", 0.8333, 0.5, 0.166], ["Ga", 0.0, 0.8333, 0.166], ["Ga", 1.0, 0.3333, 0.166], ["N", 0.0, 0.5, 0.1796], ["N", 0.1667, 0.8333, 0.1796], ["N", 0.0, 0.0, 0.1796], ["N", 0.1667, 0.3333, 0.1796], ["N", 0.3333, 0.6667, 0.1796], ["N", 0.3333, 0.1667, 0.1796], ["N", 0.5, 0.5, 0.1796], ["N", 0.6667, 0.8333, 0.1796], ["N", 0.5, 0.0, 0.1796], ["N", 0.6667, 0.3333, 0.1796], ["N", 0.8333, 0.6667, 0.1796], ["N", 0.8333, 0.1667, 0.1796], ["Ga", 0.0, 0.5, 0.2213], ["Ga", 0.1667, 0.8333, 0.2213], ["Ga", 0.0, 0.0, 0.2213], ["Ga", 0.1667, 0.3333, 0.2213], ["Ga", 0.3333, 0.6667, 0.2213], ["Ga", 0.3333, 0.1667, 0.2213], ["Ga", 0.5, 0.5, 0.2213], ["Ga", 0.6667, 0.8333, 0.2213], ["Ga", 0.5, 0.0, 0.2213], ["Ga", 0.6667, 0.3333, 0.2213], ["Ga", 0.8333, 0.6667, 0.2213], ["Ga", 0.8333, 0.1667, 0.2213], ["N", 0.1667, 0.6667, 0.235], ["N", 0.3333, 1.0, 0.235], ["N", 0.1667, 0.1667, 0.235], ["N", 0.3333, 0.5, 0.235], ["N", 0.5, 0.8333, 0.235], ["N", 0.5, 0.3333, 0.235], ["N", 0.6667, 0.6667, 0.235], ["N", 0.8333, 1.0, 0.235], ["N", 0.6667, 0.1667, 0.235], ["N", 0.8333, 0.5, 0.235], ["N", 0.0, 0.8333, 0.235], ["N", 1.0, 0.3333, 0.235], ["H", 0.3333, 1.0, 0.2567], ["H", 0.1667, 0.1667, 0.2567], ["H", 0.3333, 0.5, 0.2567], ["H", 0.5, 0.8333, 0.2567], ["H", 0.6667, 0.6667, 0.2567], ["H", 0.6667, 0.1667, 0.2567], ["H", 0.8333, 0.5, 0.2567], ["H", 0.0, 0.8333, 0.2567], ["H", 1.0, 0.3333, 0.2567], ["O", 0.1092, 0.9698, 0.7298], ["O", 0.9643, 0.0881, 0.7314], ["O", 0.7121, 0.4137, 0.7034], ["O", 0.6739, 0.9405, 0.7944], ["O", 0.0654, 0.171, 0.8621], ["Ta", 0.218, 0.8797, 0.7409], ["O", 0.653, 0.3206, 0.9601], ["O", 0.3308, 0.0847, 0.771], ["O", 0.4217, 0.9521, 0.8222], ["O", 0.1569, 0.7214, 0.8176], ["O", 0.5819, 0.8531, 0.8587], ["O", 0.8722, 0.2208, 0.634], ["O", 0.1775, 0.5002, 0.6777], ["O", 0.6931, 0.3543, 0.6382], ["O", 0.2839, 0.3024, 0.6841], ["O", 0.7004, 0.6128, 0.8497], ["Ta", 0.729, 0.3013, 0.8769], ["Ta", 0.7099, 0.6129, 0.7532], ["Ta", 0.3, 0.8298, 0.935], ["O", 0.8528, 0.708, 0.6379], ["O", 0.6905, 0.62, 0.7931], ["O", 0.8685, 0.5288, 0.8109], ["N", 0.1531, 0.8437, 0.9587], ["Ta", 0.6879, 0.2915, 0.6748], ["O", 0.9485, 0.4698, 0.6827], ["Ta", 0.2104, 0.5667, 0.8217], ["O", 0.1469, 0.7035, 0.9112], ["O", 0.3337, 0.8657, 0.7676], ["Ta", 0.6259, 0.9841, 0.8907], ["O", 0.1923, 0.3522, 0.9619], ["Ta", 0.8456, 0.7341, 0.8739], ["O", 0.3406, 0.1147, 0.6363], ["O", 0.4582, 0.6338, 0.6799], ["N", 0.7888, 0.9959, 0.9048], ["O", 0.9098, 0.3836, 0.8611], ["O", 0.3522, 0.1958, 0.9589], ["O", 0.9831, 0.6897, 0.8643], ["Ta", 0.4947, 0.8029, 0.6614], ["O", 0.0315, 0.5119, 0.6336], ["O", 0.5099, 0.1516, 0.6783], ["O", 0.6238, 0.8187, 0.6345], ["O", 0.0241, 0.9076, 0.9036], ["N", 0.8442, 0.5462, 0.7542], ["Sc", 0.693, 0.4955, 0.9355], ["O", 0.8431, 0.6458, 0.9624], ["O", 0.1952, 0.0326, 0.8226], ["O", 0.5549, 0.3414, 0.7957], ["O", 0.8866, 0.9064, 0.8598], ["O", 0.3289, 0.7143, 0.9604], ["Ta", 0.3962, 0.2791, 0.7693], ["O", 0.9689, 0.0865, 0.7916], ["O", 0.6325, 0.3483, 0.8508], ["Ta", 0.9798, 0.8208, 0.9423], ["Ta", 0.9011, 0.5801, 0.7131], ["Ta", 0.1393, 0.1294, 0.7103], ["O", 0.4615, 0.8613, 0.9104], ["O", 0.7708, 0.8152, 0.7543], ["O", 0.0124, 0.1931, 0.6848], ["O", 0.0194, 0.4763, 0.9622], ["O", 0.6851, 0.1223, 0.8601], ["O", 0.168, 0.8203, 0.638], ["Sc", 0.3614, 0.3648, 0.9327], ["N", 0.323, 0.4235, 0.8927], ["N", 0.9575, 0.9522, 0.9604], ["N", 0.8245, 0.4652, 0.904], ["O", 0.7869, 0.6913, 0.9119], ["O", 0.6332, 0.1602, 0.9091], ["O", 0.7343, 0.0516, 0.7385], ["O", 0.1743, 0.5649, 0.863], ["O", 0.8698, 0.1849, 0.9609], ["Ta", 0.0129, 0.6266, 0.7818], ["O", 0.1561, 0.0102, 0.6771], ["Ta", 0.1578, 0.3727, 0.8773], ["O", 0.3202, 0.657, 0.6359], ["O", 0.9994, 0.9887, 0.6338], ["Ta", 0.9968, 0.331, 0.6621], ["Ta", 0.6876, 0.4838, 0.8199], ["O", 0.4474, 0.4601, 0.6347], ["Ta", 0.5254, 0.8615, 0.8219], ["N", 0.3993, 0.6756, 0.8132], ["Sc", 0.1245, 0.1714, 0.82], ["Ta", 0.9641, 0.8606, 0.662], ["Ta", 0.3274, 0.4563, 0.6628], ["Ta", 0.8131, 0.0509, 0.7023], ["O", 0.2821, 0.299, 0.793], ["O", 0.7991, 0.2076, 0.6856], ["O", 0.058, 0.4236, 0.9079], ["Ta", 0.0278, 0.3305, 0.9446], ["O", 0.0254, 0.7234, 0.682], ["O", 0.8632, 0.9169, 0.6853], ["O", 0.5206, 0.5041, 0.9573], ["O", 0.3137, 0.7943, 0.6776], ["O", 0.2751, 0.2432, 0.7356], ["O", 0.5332, 0.4602, 0.7474], ["Ta", 0.4851, 0.1633, 0.936], ["Ta", 0.0084, 0.557, 0.8874], ["O", 0.5155, 0.3297, 0.9152], ["O", 0.1822, 0.385, 0.8329], ["Ta", 0.2478, 0.9215, 0.803], ["O", 0.3435, 0.0142, 0.9161], ["N", 0.0816, 0.8216, 0.7771], ["Ta", 0.8192, 0.9909, 0.7674], ["O", 0.6281, 0.9292, 0.6881], ["O", 0.1069, 0.5205, 0.7855], ["O", 0.3252, 0.9724, 0.7084], ["O", 0.0755, 0.2158, 0.9144], ["O", 0.4663, 0.956, 0.6392], ["Ta", 0.3289, 0.993, 0.6657], ["O", 0.0918, 0.6777, 0.7331], ["Ta", 0.9688, 0.042, 0.8938], ["O", 0.8031, 0.6742, 0.7129], ["O", 0.4745, 0.011, 0.9609], ["O", 0.1543, 0.3467, 0.6368], ["Ta", 0.1365, 0.6486, 0.6626]]}, "structure_after_r2scan": {"lattice_angstrom": [[9.567, 5.524, 0.0], [-9.567, 5.524, 0.0], [0.0, 0.0, 46.938]], "sites_fractional": [["Ga", 0.0018, 0.4996, 0.5949], ["Ga", 0.1668, 0.8315, 0.5978], ["Ga", 0.0, 0.9988, 0.5958], ["Ga", 0.1649, 0.333, 0.5971], ["Ga", 0.3313, 0.6632, 0.597], ["Ga", 0.3342, 0.1615, 0.5993], ["Ga", 0.4957, 0.4951, 0.5974], ["Ga", 0.6629, 0.8302, 0.5969], ["Ga", 0.494, 0.9921, 0.5996], ["Ga", 0.6675, 0.3335, 0.5986], ["Ga", 0.8345, 0.6685, 0.5996], ["Ga", 0.8344, 0.1685, 0.5963], ["N", 0.1676, 0.6677, 0.5832], ["N", 0.3324, 0.9959, 0.584], ["N", 0.1696, 0.1675, 0.5849], ["N", 0.3311, 0.4976, 0.5833], ["N", 0.4973, 0.8311, 0.5835], ["N", 0.4997, 0.3293, 0.5848], ["N", 0.6655, 0.663, 0.585], ["N", 0.8311, 0.9989, 0.5842], ["N", 0.662, 0.1625, 0.5856], ["N", 0.8332, 0.5011, 0.5848], ["N", 0.0007, 0.8312, 0.5838], ["N", 0.0007, 0.3329, 0.5823], ["Ga", 0.1676, 0.6678, 0.5421], ["Ga", 0.3334, 0.9993, 0.5428], ["Ga", 0.1681, 0.1674, 0.5428], ["Ga", 0.333, 0.4999, 0.5422], ["Ga", 0.4993, 0.8336, 0.5424], ["Ga", 0.4997, 0.3324, 0.543], ["Ga", 0.6668, 0.666, 0.543], ["Ga", 0.8327, 0.9998, 0.5423], ["Ga", 0.6649, 0.1656, 0.5432], ["Ga", 0.8328, 0.5006, 0.5428], ["Ga", 0.0002, 0.8322, 0.5425], ["Ga", 0.0007, 0.3334, 0.5415], ["N", 0.0, 0.5, 0.5288], ["N", 0.1667, 0.8333, 0.5288], ["N", 0.0, 0.0, 0.5288], ["N", 0.1667, 0.3333, 0.5288], ["N", 0.3333, 0.6667, 0.5288], ["N", 0.3333, 0.1667, 0.5288], ["N", 0.5, 0.5, 0.5288], ["N", 0.6667, 0.8333, 0.5288], ["N", 0.5, 0.0, 0.5288], ["N", 0.6667, 0.3333, 0.5288], ["N", 0.8333, 0.6667, 0.5288], ["N", 0.8333, 0.1667, 0.5288], ["Ga", 0.0, 0.5, 0.4871], ["Ga", 0.1667, 0.8333, 0.4871], ["Ga", 0.0, 0.0, 0.4871], ["Ga", 0.1667, 0.3333, 0.4871], ["Ga", 0.3333, 0.6667, 0.4871], ["Ga", 0.3333, 0.1667, 0.4871], ["Ga", 0.5, 0.5, 0.4871], ["Ga", 0.6667, 0.8333, 0.4871], ["Ga", 0.5, 0.0, 0.4871], ["Ga", 0.6667, 0.3333, 0.4871], ["Ga", 0.8333, 0.6667, 0.4871], ["Ga", 0.8333, 0.1667, 0.4871], ["N", 0.1667, 0.6667, 0.4735], ["N", 0.3333, 1.0, 0.4735], ["N", 0.1667, 0.1667, 0.4735], ["N", 0.3333, 0.5, 0.4735], ["N", 0.5, 0.8333, 0.4735], ["N", 0.5, 0.3333, 0.4735], ["N", 0.6667, 0.6667, 0.4735], ["N", 0.8333, 1.0, 0.4735], ["N", 0.6667, 0.1667, 0.4735], ["N", 0.8333, 0.5, 0.4735], ["N", 0.0, 0.8333, 0.4735], ["N", 1.0, 0.3333, 0.4735], ["Ga", 0.1667, 0.6667, 0.4318], ["Ga", 0.3333, 1.0, 0.4318], ["Ga", 0.1667, 0.1667, 0.4318], ["Ga", 0.3333, 0.5, 0.4318], ["Ga", 0.5, 0.8333, 0.4318], ["Ga", 0.5, 0.3333, 0.4318], ["Ga", 0.6667, 0.6667, 0.4318], ["Ga", 0.8333, 1.0, 0.4318], ["Ga", 0.6667, 0.1667, 0.4318], ["Ga", 0.8333, 0.5, 0.4318], ["Ga", 0.0, 0.8333, 0.4318], ["Ga", 1.0, 0.3333, 0.4318], ["N", 0.0, 0.5, 0.4181], ["N", 0.1667, 0.8333, 0.4181], ["N", 0.0, 0.0, 0.4181], ["N", 0.1667, 0.3333, 0.4181], ["N", 0.3333, 0.6667, 0.4181], ["N", 0.3333, 0.1667, 0.4181], ["N", 0.5, 0.5, 0.4181], ["N", 0.6667, 0.8333, 0.4181], ["N", 0.5, 0.0, 0.4181], ["N", 0.6667, 0.3333, 0.4181], ["N", 0.8333, 0.6667, 0.4181], ["N", 0.8333, 0.1667, 0.4181], ["Ga", 0.0, 0.5, 0.3764], ["Ga", 0.1667, 0.8333, 0.3764], ["Ga", 0.0, 0.0, 0.3764], ["Ga", 0.1667, 0.3333, 0.3764], ["Ga", 0.3333, 0.6667, 0.3764], ["Ga", 0.3333, 0.1667, 0.3764], ["Ga", 0.5, 0.5, 0.3764], ["Ga", 0.6667, 0.8333, 0.3764], ["Ga", 0.5, 0.0, 0.3764], ["Ga", 0.6667, 0.3333, 0.3764], ["Ga", 0.8333, 0.6667, 0.3764], ["Ga", 0.8333, 0.1667, 0.3764], ["N", 0.1667, 0.6667, 0.3628], ["N", 0.3333, 1.0, 0.3628], ["N", 0.1667, 0.1667, 0.3628], ["N", 0.3333, 0.5, 0.3628], ["N", 0.5, 0.8333, 0.3628], ["N", 0.5, 0.3333, 0.3628], ["N", 0.6667, 0.6667, 0.3628], ["N", 0.8333, 1.0, 0.3628], ["N", 0.6667, 0.1667, 0.3628], ["N", 0.8333, 0.5, 0.3628], ["N", 0.0, 0.8333, 0.3628], ["N", 1.0, 0.3333, 0.3628], ["H", 0.3333, 1.0, 0.3411], ["H", 0.1667, 0.1667, 0.3411], ["H", 0.3333, 0.5, 0.3411], ["H", 0.5, 0.8333, 0.3411], ["H", 0.6667, 0.6667, 0.3411], ["H", 0.6667, 0.1667, 0.3411], ["H", 0.8333, 0.5, 0.3411], ["H", 0.0, 0.8333, 0.3411], ["H", 1.0, 0.3333, 0.3411], ["Ga", 0.0027, 0.5017, 0.0006], ["Ga", 0.165, 0.8366, 0.999], ["Ga", 0.9967, 0.9973, 0.999], ["Ga", 0.1721, 0.3371, 0.0023], ["Ga", 0.3309, 0.6715, 0.9983], ["Ga", 0.3333, 0.1688, 0.9989], ["Ga", 0.502, 0.5011, 0.9971], ["Ga", 0.6696, 0.8357, 0.0058], ["Ga", 0.4983, 0.0033, 0.9996], ["Ga", 0.6655, 0.3326, 0.9991], ["Ga", 0.837, 0.6655, 0.0015], ["Ga", 0.836, 0.1699, 0.0004], ["N", 0.1666, 0.6698, 0.0138], ["N", 0.3325, 0.0028, 0.0138], ["N", 0.1654, 0.1655, 0.013], ["N", 0.3395, 0.5082, 0.0126], ["N", 0.5014, 0.8364, 0.0129], ["N", 0.5002, 0.3362, 0.0134], ["N", 0.6676, 0.6668, 0.013], ["N", 0.8337, 0.0036, 0.0144], ["N", 0.6679, 0.1671, 0.0131], ["N", 0.8332, 0.4962, 0.0138], ["N", 0.9992, 0.8334, 0.015], ["N", 0.0033, 0.3344, 0.0147], ["Ga", 0.1664, 0.6675, 0.0549], ["Ga", 0.3324, 0.0004, 0.0549], ["Ga", 0.1668, 0.1658, 0.0549], ["Ga", 0.3351, 0.5021, 0.0546], ["Ga", 0.4985, 0.8338, 0.0554], ["Ga", 0.4998, 0.3335, 0.0546], ["Ga", 0.6664, 0.6648, 0.0555], ["Ga", 0.8351, 0.002, 0.056], ["Ga", 0.6668, 0.167, 0.0548], ["Ga", 0.8333, 0.4987, 0.0552], ["Ga", 0.0007, 0.8335, 0.0555], ["Ga", 0.0004, 0.3338, 0.0557], ["N", 0.0, 0.5, 0.069], ["N", 0.1667, 0.8333, 0.069], ["N", 0.0, 0.0, 0.069], ["N", 0.1667, 0.3333, 0.069], ["N", 0.3333, 0.6667, 0.069], ["N", 0.3333, 0.1667, 0.069], ["N", 0.5, 0.5, 0.069], ["N", 0.6667, 0.8333, 0.069], ["N", 0.5, 0.0, 0.069], ["N", 0.6667, 0.3333, 0.069], ["N", 0.8333, 0.6667, 0.069], ["N", 0.8333, 0.1667, 0.069], ["Ga", 0.0, 0.5, 0.1107], ["Ga", 0.1667, 0.8333, 0.1107], ["Ga", 0.0, 0.0, 0.1107], ["Ga", 0.1667, 0.3333, 0.1107], ["Ga", 0.3333, 0.6667, 0.1107], ["Ga", 0.3333, 0.1667, 0.1107], ["Ga", 0.5, 0.5, 0.1107], ["Ga", 0.6667, 0.8333, 0.1107], ["Ga", 0.5, 0.0, 0.1107], ["Ga", 0.6667, 0.3333, 0.1107], ["Ga", 0.8333, 0.6667, 0.1107], ["Ga", 0.8333, 0.1667, 0.1107], ["N", 0.1667, 0.6667, 0.1243], ["N", 0.3333, 1.0, 0.1243], ["N", 0.1667, 0.1667, 0.1243], ["N", 0.3333, 0.5, 0.1243], ["N", 0.5, 0.8333, 0.1243], ["N", 0.5, 0.3333, 0.1243], ["N", 0.6667, 0.6667, 0.1243], ["N", 0.8333, 1.0, 0.1243], ["N", 0.6667, 0.1667, 0.1243], ["N", 0.8333, 0.5, 0.1243], ["N", 0.0, 0.8333, 0.1243], ["N", 1.0, 0.3333, 0.1243], ["Ga", 0.1667, 0.6667, 0.166], ["Ga", 0.3333, 1.0, 0.166], ["Ga", 0.1667, 0.1667, 0.166], ["Ga", 0.3333, 0.5, 0.166], ["Ga", 0.5, 0.8333, 0.166], ["Ga", 0.5, 0.3333, 0.166], ["Ga", 0.6667, 0.6667, 0.166], ["Ga", 0.8333, 1.0, 0.166], ["Ga", 0.6667, 0.1667, 0.166], ["Ga", 0.8333, 0.5, 0.166], ["Ga", 0.0, 0.8333, 0.166], ["Ga", 1.0, 0.3333, 0.166], ["N", 0.0, 0.5, 0.1796], ["N", 0.1667, 0.8333, 0.1796], ["N", 0.0, 0.0, 0.1796], ["N", 0.1667, 0.3333, 0.1796], ["N", 0.3333, 0.6667, 0.1796], ["N", 0.3333, 0.1667, 0.1796], ["N", 0.5, 0.5, 0.1796], ["N", 0.6667, 0.8333, 0.1796], ["N", 0.5, 0.0, 0.1796], ["N", 0.6667, 0.3333, 0.1796], ["N", 0.8333, 0.6667, 0.1796], ["N", 0.8333, 0.1667, 0.1796], ["Ga", 0.0, 0.5, 0.2213], ["Ga", 0.1667, 0.8333, 0.2213], ["Ga", 0.0, 0.0, 0.2213], ["Ga", 0.1667, 0.3333, 0.2213], ["Ga", 0.3333, 0.6667, 0.2213], ["Ga", 0.3333, 0.1667, 0.2213], ["Ga", 0.5, 0.5, 0.2213], ["Ga", 0.6667, 0.8333, 0.2213], ["Ga", 0.5, 0.0, 0.2213], ["Ga", 0.6667, 0.3333, 0.2213], ["Ga", 0.8333, 0.6667, 0.2213], ["Ga", 0.8333, 0.1667, 0.2213], ["N", 0.1667, 0.6667, 0.235], ["N", 0.3333, 1.0, 0.235], ["N", 0.1667, 0.1667, 0.235], ["N", 0.3333, 0.5, 0.235], ["N", 0.5, 0.8333, 0.235], ["N", 0.5, 0.3333, 0.235], ["N", 0.6667, 0.6667, 0.235], ["N", 0.8333, 1.0, 0.235], ["N", 0.6667, 0.1667, 0.235], ["N", 0.8333, 0.5, 0.235], ["N", 0.0, 0.8333, 0.235], ["N", 1.0, 0.3333, 0.235], ["H", 0.3333, 1.0, 0.2567], ["H", 0.1667, 0.1667, 0.2567], ["H", 0.3333, 0.5, 0.2567], ["H", 0.5, 0.8333, 0.2567], ["H", 0.6667, 0.6667, 0.2567], ["H", 0.6667, 0.1667, 0.2567], ["H", 0.8333, 0.5, 0.2567], ["H", 0.0, 0.8333, 0.2567], ["H", 1.0, 0.3333, 0.2567], ["O", 0.1099, 0.9676, 0.7301], ["O", 0.9654, 0.0888, 0.7313], ["O", 0.7046, 0.4108, 0.7029], ["O", 0.669, 0.944, 0.7946], ["O", 0.0655, 0.1752, 0.8624], ["Ta", 0.2067, 0.8631, 0.7387], ["O", 0.6481, 0.3211, 0.9602], ["O", 0.3419, 0.1, 0.7757], ["O", 0.4098, 0.9487, 0.8226], ["O", 0.1514, 0.7191, 0.8162], ["O", 0.576, 0.8551, 0.8591], ["O", 0.8664, 0.2172, 0.6342], ["O", 0.1743, 0.4974, 0.678], ["O", 0.6896, 0.3523, 0.6378], ["O", 0.2797, 0.3027, 0.6846], ["O", 0.6968, 0.6178, 0.8503], ["Ta", 0.7213, 0.3036, 0.8758], ["Ta", 0.7085, 0.6214, 0.7532], ["Ta", 0.2951, 0.827, 0.9347], ["O", 0.8531, 0.7024, 0.6385], ["O", 0.6972, 0.6325, 0.7931], ["O", 0.8668, 0.5336, 0.8108], ["N", 0.1481, 0.8399, 0.9592], ["Ta", 0.6854, 0.2892, 0.6742], ["O", 0.9438, 0.4627, 0.6831], ["Ta", 0.2056, 0.569, 0.8216], ["O", 0.1443, 0.6977, 0.9114], ["O", 0.3325, 0.8741, 0.7652], ["Ta", 0.6229, 0.9886, 0.8904], ["O", 0.1882, 0.3524, 0.9623], ["Ta", 0.8408, 0.7369, 0.875], ["O", 0.3382, 0.1154, 0.6367], ["O", 0.4574, 0.6313, 0.6806], ["N", 0.7908, 0.0119, 0.9051], ["O", 0.9016, 0.3897, 0.8599], ["O", 0.3474, 0.1945, 0.9596], ["O", 0.9816, 0.6964, 0.8655], ["Ta", 0.4947, 0.7999, 0.6618], ["O", 0.0299, 0.5108, 0.6339], ["O", 0.5092, 0.1469, 0.6781], ["O", 0.6255, 0.818, 0.6352], ["O", 0.0174, 0.9084, 0.9044], ["N", 0.8383, 0.5462, 0.7542], ["Sc", 0.686, 0.496, 0.9352], ["O", 0.8395, 0.643, 0.9626], ["O", 0.1819, 0.0289, 0.8225], ["O", 0.5539, 0.3547, 0.796], ["O", 0.8803, 0.9088, 0.8609], ["O", 0.3262, 0.7153, 0.9608], ["Ta", 0.3949, 0.2886, 0.7697], ["O", 0.9643, 0.0941, 0.792], ["O", 0.6267, 0.354, 0.8505], ["Ta", 0.975, 0.8195, 0.9427], ["Ta", 0.8894, 0.5726, 0.7133], ["Ta", 0.1375, 0.1259, 0.7103], ["O", 0.4615, 0.8659, 0.9114], ["O", 0.7691, 0.8228, 0.7538], ["O", 0.0086, 0.1909, 0.6846], ["O", 0.019, 0.4749, 0.9623], ["O", 0.6772, 0.124, 0.8594], ["O", 0.1675, 0.8183, 0.6386], ["Sc", 0.3539, 0.3653, 0.9329], ["N", 0.3236, 0.4348, 0.8939], ["N", 0.95, 0.9471, 0.9614], ["N", 0.8175, 0.4661, 0.9036], ["O", 0.7789, 0.6945, 0.9129], ["O", 0.6252, 0.1622, 0.9086], ["O", 0.7382, 0.062, 0.7385], ["O", 0.1687, 0.5661, 0.863], ["O", 0.8697, 0.1847, 0.9614], ["Ta", 0.0115, 0.6234, 0.7813], ["O", 0.152, 0.007, 0.6769], ["Ta", 0.1592, 0.3773, 0.8775], ["O", 0.3221, 0.6504, 0.6364], ["O", 0.9929, 0.9845, 0.6342], ["Ta", 0.9927, 0.3277, 0.6621], ["Ta", 0.6876, 0.4941, 0.8199], ["O", 0.4475, 0.4582, 0.635], ["Ta", 0.5205, 0.8654, 0.8222], ["N", 0.3955, 0.6789, 0.8136], ["Sc", 0.1209, 0.1769, 0.8198], ["Ta", 0.962, 0.8579, 0.6623], ["Ta", 0.327, 0.4562, 0.6628], ["Ta", 0.8124, 0.0505, 0.7024], ["O", 0.2784, 0.3071, 0.7929], ["O", 0.7948, 0.204, 0.6855], ["O", 0.0436, 0.4148, 0.9067], ["Ta", 0.0241, 0.329, 0.9439], ["O", 0.0248, 0.7196, 0.6833], ["O", 0.8641, 0.9152, 0.6862], ["O", 0.5149, 0.5035, 0.9578], ["O", 0.3116, 0.788, 0.678], ["O", 0.2736, 0.2375, 0.7359], ["O", 0.5306, 0.4721, 0.748], ["Ta", 0.4797, 0.1625, 0.936], ["Ta", 0.0014, 0.5569, 0.8867], ["O", 0.5068, 0.3286, 0.9157], ["O", 0.1804, 0.388, 0.8334], ["Ta", 0.2457, 0.9312, 0.8016], ["O", 0.3351, 0.0114, 0.9169], ["N", 0.0813, 0.821, 0.7757], ["Ta", 0.815, 0.9967, 0.7678], ["O", 0.6261, 0.925, 0.6889], ["O", 0.0981, 0.5112, 0.7858], ["O", 0.3186, 0.9696, 0.707], ["O", 0.0825, 0.2179, 0.915], ["O", 0.4627, 0.9502, 0.6393], ["Ta", 0.3269, 0.9902, 0.6653], ["O", 0.0856, 0.6618, 0.7337], ["Ta", 0.9673, 0.0462, 0.8938], ["O", 0.7982, 0.6729, 0.7127], ["O", 0.4724, 0.014, 0.9613], ["O", 0.1518, 0.3453, 0.637], ["Ta", 0.1336, 0.6442, 0.6634]]}, "definitions": "The barrier for holes is the channel's valence edge less the insulator's, and that for electrons is the insulator's conduction edge less the channel's. By our own rule, the glass's valence edge passes over one filled level for every 20 anions, which in oxides usually puts it 0.2 to 0.7 eV under the highest, and with nitrogen can put it further. Its conduction edge passes over up to as many empty levels that are spread over fewer than ten atoms.", "run_times": ["r²SCAN and HSE06 on the channel's crystal (4 atoms): 11 s on 16 vCPUs (Intel Xeon).", "melt, quench and vibrations of the glass with PET-MAD, 6 runs (99 atoms): 1,465 to 2,096 s each on 4 vCPUs (AMD EPYC, Intel Xeon).", "r²SCAN relaxation of the glass in the DFT code, 6 runs (99 atoms): 204 to 441 s each on 16 vCPUs (AMD EPYC, Intel Xeon).", "levels of the glass in the DFT code, once with HSE06 and twice with dielectric-dependent PBE0, 6 runs (99 atoms): 204 to 468 s each on 16 vCPUs (AMD EPYC, Intel Xeon).", "melt and quench of the insulator on the channel with PET-MAD, 10 runs (282 atoms): 781 to 1,865 s each on 16 vCPUs (AMD EPYC, Intel Xeon).", "r²SCAN relaxation of the stack in the DFT code, 10 runs (372 atoms): 482 to 1,042 s each on 16 vCPUs (AMD EPYC, Intel Xeon)."]}